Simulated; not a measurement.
{"formula": "SrAu3Sn", "space_group": "I4mm", "property": "electric field gradients and quadrupole couplings", "method": {"name": "r²SCAN", "program": "dft", "known_error": "These runs use's own PAW data, which differ from the ground state's."}, "notes": ["The gradients are for atoms at rest. Vzz is the tensor's principal value of largest size. A coupling is the size of eQVzz/h, for the isotope's tabulated quadrupole moment Q (Stone, IAEA, INDC(NDS)-0833, 2021). A site's number counts its element's sites in the structure's order.", "Spin–orbit coupling is left out, which can move the gradients at and beside Au and Sn. In our tests it moved some heavy elements' by next to nothing, and Bi's in Bi₂Se₃ by over half."], "caution": "Some of these results are doubtful; see the notes after them.", "structure": {"cell": {"a": 5, "c": 9.781}, "sites": [["Sr", "2a", 0, 0, 0], ["Au", "2a", 0, 0, 0.3662], ["Au", "4b", 0, 0.5, 0.243], ["Sn", "2a", 0, 0, 0.6361]], "relaxed_in": "r²SCAN", "starting_structure": "a calculated one from the Alexandria database"}, "values": {"sites": {"Sr": {"Vzz_1e21_V_per_m2": -3.41, "asymmetry": 0.0, "isotope": "87Sr", "quadrupole_coupling_size_MHz": 25.1, "highest_NQR_line_MHz": 4.19}, "Au1": {"Vzz_1e21_V_per_m2": -6.48, "asymmetry": 0.0, "Vzz_axis": "along c (towards a neighbouring Sn)", "isotope": "197Au", "quadrupole_coupling_size_MHz": 85.8, "highest_NQR_line_MHz": 42.9}, "Au2": {"Vzz_1e21_V_per_m2": 18.6, "asymmetry": 0.04, "Vzz_axis": "along c", "isotope": "197Au", "quadrupole_coupling_size_MHz": 245, "highest_NQR_line_MHz": 123}, "Sn": {"Vzz_1e21_V_per_m2": null}}}, "ground_state": {"method": "r²SCAN", "program": "dft", "energy_above_hull_meV_per_atom": 36, "magnetic_order": "none"}, "notes_on_the_results": {"notes": ["In 10²¹ V/m², Vzz comes out as −0.74 (asymmetry 0.00) at Sn. That isn't given as a value, since it changes much with the k-points.", "By Löwdin's projections in the DFT code, Au1's d orbitals hold 9.72 electrons, and dxy + dx²−y² − (dxz + dyz)/2 − dz² is +0.04, with z along the axis of Vzz; Au2's d orbitals hold 9.71 electrons, and dxy + dx²−y² − (dxz + dyz)/2 − dz² is −0.03, with z along the axis of Vzz. These counts move charge from anions to cations, so they compare only between sites with like neighbours, and to about 0.03 electron. A positive imbalance makes Vzz more positive, but uneven p orbitals, which aren't counted, often outweigh it.", "The gradient at Au1 and Au2 is less sure than the known error says. Those of linear gold(I) were 11 to 38% too small, and those of square-planar gold(III) up to 1.9 mm/s off, most of all where the measured one is near zero.", "At Sr, a coarser mesh of k-points may change the gradient by up to a quarter, or by 0.04 × 10²¹ V/m² where it is small."]}, "run_times": {"this_property": ["r²SCAN single point with electric field gradients (5 atoms, 3,456 k-points): 3.0 min on 4 vCPUs (Intel Xeon).", "r²SCAN single point with electric field gradients on a coarser k-mesh as a check (5 atoms, 1,600 k-points): 35 s on 4 vCPUs (Intel Xeon).", "r²SCAN single point (5 atoms, 800 k-points): 17 s on 4 vCPUs (AMD EPYC).", "Together these used 15 vCPU-minutes."]}}